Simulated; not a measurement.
{"formula": "ScNiPtIn", "space_group": "F-43m", "property": "optical response and colour of a metal", "method": {"name": "r²SCAN", "program": "dft", "known_error": "In our tests on 21 metals, its reflectance near 633 nm missed the measured one by 4 percentage points in the median, but by 19 to 28 in copper, TiN and AuAl₂, and in an earlier test by 38 in VN."}, "notes": ["The spectrum is that of independent particles, without local fields or spin–orbit coupling. The free electrons' damping isn't calculated, but taken as 0.1 eV. The transitions between bands are smeared by 0.1 eV, and their lifetimes, which would smooth peaks and dips, are left out.", "A reflectance is a flat surface's at normal incidence, and the colour is that of its mirror reflection in daylight. They and ε are means over polarisations. The film is free-standing and has that mean ε, and the sunlight is AM1.5G. The sphere is far smaller than the wavelength, and a value for a range is a mean over photon energy.", "These are the figures of the magnetic order that is given, and can change much with that order. The plasma energy and colour can be far off if the moments are false. Its magnetic order, with its orbitals, has less symmetry than the structure, and so adds to any difference between polarisations. Domains, or warmth, would average that part out.", "The lowest plasmon is taken as the first energy at which ε₁ rises through zero with an ε₂ under 2, or under 5 if that zero is sharp. The strongest peak of energy loss can lie far higher. Over 8 eV ε₁ often grazes zero, so the plasmon can be many eV wide, and another zero could have counted. Its energy hasn't been tested against measurement."], "caution": "The crystal's structure or ground state is in some doubt; see the notes after the results.", "values": {"unscreened_plasma_energy_of_free_electrons_eV": 4.27, "least_unscreened_plasma_energy_over_polarisations_eV": 4.01, "lowest_plasmon_eV": 13.24, "interband_onset_eV": null, "reflectance_percent": {"450 nm": 41, "550 nm": 44, "633 nm": 52, "650 nm": 54}, "permittivity_at_633_nm": {"ε1": -3.5, "ε2": 11}, "interband_ε2": {"0.5 eV": 100, "0.75 eV": 55, "1 eV": 21, "1.25 eV": 23, "1.5 eV": 16, "2 eV": 11, "3 eV": 8.9, "5 eV": 7.4}, "plasmonic_quality_−ε1/ε2_at_633_nm": 0.31, "colour_CIELAB": {"L*": 73, "a*": 3, "b*": 5, "C*": 6}, "sunlight_absorbed_by_an_opaque_piece_percent": 40, "daylight_through_a_10_nm_film_percent": 38, "absorption_of_a_small_sphere_in_water_um2_per_um3": {"400 to 700 nm": 22, "700 to 1350 nm": 6.4}, "mean_interband_ε2_from_800_to_2500_nm": 37}, "structure": {"cell": {"a": 6.405}, "sites": [["Sc", "4a", 0, 0, 0], ["Ni", "4c", 0.25, 0.25, 0.25], ["Pt", "4d", 0.75, 0.75, 0.75], ["In", "4b", 0.5, 0.5, 0.5]], "relaxed_in": "r²SCAN", "starting_structure": "a calculated one from the Open Quantum Materials Database"}, "ground_state": {"method": "r²SCAN", "program": "dft", "energy_above_hull_meV_per_atom": 45, "magnetic_order": "antiferromagnetic", "kind_of_order_is_decided_in_this_method": false}, "notes_on_the_results": {"notes": ["The free electrons' plasma energy is 4.27 eV (4.4 at 40° from c, 4.4 at 36° from b and 4.0 at 55° from c). The mean ε₁ first rises through zero at 2.32 eV, but with an ε₂ of 11 that is too damped to count as a plasmon. The lowest zero that is sharp, or has little loss, is the plasmon at 13.24 eV.", "Up to 8 eV, the mean ε₂ of the transitions between bands has local peaks of 14 at 4.2 eV and 9.5 at 6.0 eV. It is already over 1 at 0.3 eV, the lowest energy that is looked at, so no onset is given. A clear window, in which it stays under 1 just above the plasmon, is looked for only where the plasmon lies under 5 eV.", "Between 0.5 and 5 eV, a small sphere of it in water absorbs with its most prominent peak at 3.04 eV, where its cross-section for each volume is 28 μm² per μm³ and ε is 1.4 + 8.8i. By 5 eV that cross-section has risen further, to 70. The sphere's plasmon needs ε₁ near −3.5 and a small ε₂.", "From 2.28 eV to 2.36 eV, ε₁ is negative for one polarisation and positive for another. But to count as hyperbolic it has to be larger in size than ε₂ in both, and no such range is 0.05 eV wide. Within that stretch it comes nearest at 2.31 eV, where ε is −0.15 + 11i at 45° from b and 0.19 + 11i at 55° from a.", "The remaining notes are on the crystal's structure and ground state.", "The magnetic order is undecided, since the lowest states are too close to rank with confidence. Only some starts reach its moments, and DFT often gives such a metal moments that the real one lacks, so this one's may not be real."]}, "run_times": {"this_property": ["r²SCAN single point with independent-particle optics (8 atoms, 1,728 k-points, 131 bands, k·p interpolation between the k-points, spin-polarised): 2.0 min on 16 vCPUs (AMD EPYC)."]}}